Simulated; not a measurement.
{"formula": "Mg4Te3S", "space_group": "Pmn2_1", "property": "piezoelectric response", "method": {"name": "r²SCAN+rVV10, from the Berry phases and stresses of strained cells, the Born charges and the vibrations at Γ, at 0 K, with the response to a field in r²SCAN", "program": "dft", "known_error": "In our tests of r²SCAN on three crystals like wurtzite, d₃₃ was 2 to 20% from the measured one, and a soft crystal's coefficients, or those whose electrons' and atoms' parts largely cancel, can be much further off."}, "notes": ["The coefficients are the independent ones of one domain, in Voigt's notation, with x along a and y in the plane of a and b. e is for a held strain, and d for a free crystal.", "The values leave out spin–orbit coupling.", "The remaining notes are on the crystal's structure and ground state.", "The gap in r²SCAN+rVV10 is typically 20 to 30% too narrow, by our tests.", "With spin–orbit coupling a gap in r²SCAN+rVV10 is usually too narrow, so it needn't be nearer the real one than the gap without."], "caution": "The crystal's structure or ground state is in some doubt; see the notes after the results.", "structure": {"cell": {"a": 8.837, "b": 7.648, "c": 7.172}, "sites": [["Mg", "2a", 0, 0.1335, 0], ["Mg", "2a", 0, 0.8259, 0.4546], ["Mg", "4b", 0.2308, 0.6783, 0.0009], ["Te", "2a", 0, 0.1581, 0.6114], ["Te", "4b", 0.2481, 0.3301, 0.1127], ["S", "2a", 0, 0.8285, 0.1112]], "relaxed_in": "r²SCAN+rVV10", "starting_structure": "a calculated one from the Alexandria database"}, "values": {"largest_longitudinal_e_C_per_m2": 0.36, "largest_longitudinal_d_pC_per_N": 9.1, "largest_shear_d_pC_per_N": 12.9, "size_of_hydrostatic_d_pC_per_N": 0.4, "largest_longitudinal_g_mV_m_per_N": 127, "largest_thickness_coupling_k2_percent": 2.8, "largest_shear_thickness_coupling_k2_percent": 4.3, "largest_clamped_film_e31f_C_per_m2": 0.32, "largest_harvesting_figure_GPa": 1.5, "e_C_per_m2": {"e15": 0.13, "e24": 0.13, "e31": 0.16, "e32": 0.16, "e33": -0.36}, "d_pC_per_N": {"d15": 10.1, "d24": 10.6, "d31": 4.2, "d32": 4.5, "d33": -9.1}, "elastic_constants_GPa": {"C11": 64.0, "C12": 36.3, "C13": 30.3, "C22": 63.5, "C23": 30.2, "C33": 68.9, "C44": 12.6, "C55": 12.8, "C66": 13.5}}, "ground_state": {"method": "r²SCAN+rVV10", "program": "dft", "energy_above_hull_meV_per_atom": 28, "magnetic_order": "none"}, "notes_on_the_results": {"notes": ["The longitudinal e is largest in size along c, at −0.36 C/m². Of that, +0.42 comes from the electrons with the atoms held, and −0.78 from the atoms' shifts, to which the vibration at 232 cm⁻¹ (85% Mg and 15% Te, by kinetic energy) gives −0.42.", "A plate's most nearly longitudinal thickness vibration has a coupling k² of up to 2.8%, with the plate's normal along c. Along it, the static permittivity with the cell held is 7.6, and the stiffness against stretching is 69 GPa. A shear thickness vibration's k² is up to 4.3%, with the normal along (x, y, z) = (0.00, 0.54, 0.84). Its motion is along (x, y, z) = (0.00, 0.88, −0.47), with an e of 0.22 C/m² in size and a stiffness at zero field of 16.8 GPa. The static permittivity along that normal is 7.5.", "In a film that its substrate holds in the plane, the transverse coefficient e₃₁,f, which is the charge on its faces for a stretch in the plane, is up to 0.32 C/m² in size, with the film's normal along c. With that normal, e₃₁,f is +0.32 C/m² for any stretch in the plane. Of the +0.32, −0.40 comes from the electrons with the atoms held, and +0.72 from the atoms' shifts, to which the vibration at 232 cm⁻¹ (85% Mg and 15% Te, by kinetic energy) gives +0.42. The harvesting figure e₃₁,f²/ε is up to 1.5 GPa, with the normal along c, where the film's relative permittivity is 7.8.", "In size, the largest longitudinal d is 9.1 pC/N, along c. The largest voltage coefficient g of a plate with electrodes on its faces, which is d over the free crystal's permittivity, both along its normal, is 127 mV m/N, along c. The largest shear coefficient of any cut is 12.9 pC/N in size, with the field along (x, y, z) = (0.00, 0.51, 0.86), and the shear in a plane that contains the field. The hydrostatic coefficient, which is the polarisation that an equal pressure on all sides gives, is 0.4 pC/N in size. For a field along the polar axis, in whichever sense gives the larger result, the least of the three principal strain coefficients is −4.5 pC/N.", "The remaining notes are on the crystal's structure and ground state.", "Learned potentials relaxed some other structures of this formula and put them higher, and DFT didn't calculate them, so one may still be lower."]}, "run_times": {"this_property": ["r²SCAN+rVV10 finite-difference Γ-point phonons with their ground state (16 atoms, 24 k-points): 2.3 min on 16 vCPUs (AMD EPYC).", "r²SCAN DFPT permittivity and Born charges with their ground state (16 atoms, 24 k-points, further k-points of its own for the field's response): 40 s on 16 vCPUs (AMD EPYC).", "r²SCAN+rVV10 single point with Berry-phase polarisation (16 atoms, 48 k-points): 2.0 min on 4 vCPUs (AMD EPYC).", "r²SCAN+rVV10 single point with Berry-phase polarisation, 6 runs (16 atoms, 48 k-points): 49 to 82 s each on 16 vCPUs (AMD EPYC), summing to 6.3 min.", "Together these used 2.6 vCPU-hours."]}}